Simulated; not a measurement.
{"formula": "FeCoGe4", "space_group": "Cmmm", "property": "optical response and colour of a metal", "method": {"name": "r²SCAN", "program": "dft", "known_error": "In our tests on 21 metals, its reflectance near 633 nm missed the measured one by 4 percentage points in the median, but by 19 to 28 in copper, TiN and AuAl₂, and in an earlier test by 38 in VN."}, "notes": ["The spectrum is that of independent particles, without local fields or spin–orbit coupling. The free electrons' damping isn't calculated, but taken as 0.1 eV. The transitions between bands are smeared by 0.1 eV, and their lifetimes, which would smooth peaks and dips, are left out.", "A reflectance is a flat surface's at normal incidence, and the colour is that of its mirror reflection in daylight. They and ε are means over polarisations. The film is free-standing and has that mean ε, and the sunlight is AM1.5G. The sphere is far smaller than the wavelength, and a value for a range is a mean over photon energy.", "These are the figures of the magnetic order that is given, and can change much with that order. The plasma energy and colour can be far off if the moments are false.", "The lowest plasmon is taken as the first energy at which ε₁ rises through zero with an ε₂ under 2, or under 5 if that zero is sharp. The strongest peak of energy loss can lie far higher. Over 8 eV ε₁ often grazes zero, so the plasmon can be many eV wide, and another zero could have counted. Its energy hasn't been tested against measurement.", "The remaining notes are on the crystal's structure and ground state.", "r²SCAN puts the magnetic metals Cr, Fe and Co too low in energy beside many of their compounds, so one that has been made can seem unstable, most of all where that element is among its competing phases.", "r²SCAN can give a metal moments that are too large, or that the real one lacks, and can choose the wrong order."], "structure": {"cell": {"a": 8.13, "b": 8.111, "c": 3.019}, "sites": [["Fe", "2a", 0, 0, 0], ["Co", "2c", 0.5, 0, 0.5], ["Ge", "4g", 0.2818, 0, 0], ["Ge", "4j", 0, 0.2167, 0.5]], "relaxed_in": "r²SCAN", "starting_structure": "a calculated one from the Alexandria database"}, "values": {"unscreened_plasma_energy_of_free_electrons_eV": 2.74, "least_unscreened_plasma_energy_over_polarisations_eV": 2.17, "polarisation_of_plasmon_and_onset": "along c", "lowest_plasmon_eV": 17.96, "interband_onset_eV": null, "reflectance_percent": {"450 nm": 50, "550 nm": 47, "633 nm": 45, "650 nm": 45}, "permittivity_at_633_nm": {"ε1": 21, "ε2": 11}, "interband_ε2": {"0.5 eV": 5.8, "0.75 eV": 3.2, "1 eV": 3.4, "1.25 eV": 4.7, "1.5 eV": 9.0, "2 eV": 12, "3 eV": 25, "5 eV": 12}, "colour_CIELAB": {"L*": 74, "a*": 0, "b*": -4, "C*": 4}, "sunlight_absorbed_by_an_opaque_piece_percent": 56, "daylight_through_a_10_nm_film_percent": 24, "width_of_hyperbolic_range_eV": 0.1, "absorption_of_a_small_sphere_in_water_um2_per_um3": {"400 to 700 nm": 5.0, "700 to 1350 nm": 2.0}, "mean_interband_ε2_from_800_to_2500_nm": 4.7}, "ground_state": {"method": "r²SCAN", "program": "dft", "energy_above_hull_meV_per_atom": 191, "magnetic_order": "ferromagnetic"}, "notes_on_the_results": {"notes": ["The free electrons' plasma energy is 2.74 eV (2.2 along a, 2.2 along b and 3.6 along c). The plasmon is given for light polarised along c, where the crystal conducts best. That polarisation's ε₁ first rises through zero at 0.79 eV, but with an ε₂ of 5.9 that is too damped to count as a plasmon. The lowest zero that is sharp, or has little loss, is the plasmon at 17.96 eV.", "Up to 8 eV, the mean ε₂ of the transitions between bands has a local peak of 32 at 3.8 eV. For light polarised along c, the ε₂ of the transitions between bands is already over 1 at 0.3 eV, the lowest energy that is looked at, so no onset is given. A clear window, in which it stays under 1 just above the plasmon, is looked for only where the plasmon lies under 5 eV.", "At 633 nm, depending on the polarisation, it reflects 46% along a, 45% along b and 43% along c, a contrast of 4 points by the unrounded values.", "Between 0.5 and 5 eV, a small sphere of it in water absorbs with its most prominent peak at 0.74 eV, where its cross-section for each volume is 5.3 μm² per μm³ and ε is −3.1 + 6.1i for the polarisation that absorbs most. By 5 eV that cross-section has risen further, to 38. The sphere's plasmon needs ε₁ near −3.5 and a small ε₂.", "From 0.59 eV to 0.69 eV the crystal is hyperbolic: ε₁ is negative for one polarisation and positive for another, and in both larger in size than ε₂. The loss matters least at 0.65 eV, where ε is 7.1 + 5.0i along a, 8.9 + 6.1i along b and −11 + 7.3i along c. Its lower end is set by the positive ε₁, and just beyond it ε is 6.1 + 6.7i along b. Its upper end is set by the negative ε₁, and just beyond it ε is −6.3 + 6.5i along c."]}, "run_times": {"this_property": ["r²SCAN single point with independent-particle optics (6 atoms, 864 k-points, 41 empty bands, spin-polarised): 24 min on 4 vCPUs (AMD EPYC)."]}}